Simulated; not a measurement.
{"step": "BI* + H* → HI* + B*", "face": "Mo(111)", "about": "Part of a network of reactions for the thermal atomic layer deposition of Mo on itself. The slab was cut from the crystal at rev-vdW-DF2's lattice (a = 3.149 Å), and is 9.7 Å thick, with its lowest 50% of atoms held. In rev-vdW-DF2 its surface energy is 8% above that of the lowest face that was tried, (110). In rev-vdW-DF2's tests of this slab with Cl, CO and an adatom, a finer k-mesh than the energies' moved an energy of adsorption by up to 0.03 eV (1.5%), a wider cell (where the site was the same) by 0.010 eV (0.6%), and more held layers by 0.06 eV (3.7%), where the percentages are of those energies' mean size.", "method": "Plane-wave PAW DFT in our DFT code. rev-vdW-DF2 made the structures and vibrations, from starts that learned potentials proposed, and r²SCAN+rVV10, optB88-vdW and RPBE are single points on those structures. optB88-vdW is close kin to rev-vdW-DF2, so their agreement shows little, and RPBE has no dispersion, so it binds large fragments too weakly. A star marks what is adsorbed. Each fragment is alone in its cell on a clean face, where a film that grows is crowded and rough. Energies are electronic, with no zero-point energy unless they say so. The slab is Mo84, with its lowest 42 atoms held, in a cell of 1.20 nm² by 27.5 Å, with a dipole correction. Its k-mesh is 2×2 shifted for structures and 3×3 shifted for energies, which are extrapolated from a Gaussian smearing of 0.2 eV. Each energy had a search for lower electronic states. rev-vdW-DF2's also tested for a magnet, and the other methods have spin only where it found one. Reactants and products are each at their lowest found, and apart, from runs that aren't among those timed here.", "search": "The learned potential PET-MAD began 36 scans and 80 guesses with the bonds half made, and refined the lowest.", "known_errors": ["Against 9 binding energies of H, O and small molecules on Ru, Rh and Ir, derived from measurements, the mean absolute error was 0.33 eV (29% of the mean size) in rev-vdW-DF2, 0.49 (43%) in r²SCAN+rVV10, 0.33 (29%) in optB88-vdW and 0.29 (25%) in RPBE. In rev-vdW-DF2, all of them were too strong. RPBE's error is mostly that of NH₃ and two alkanes, which it binds too weakly or not at all. In rev-vdW-DF2, 7 differences between them of over 0.2 eV (0.61 on average) were 25% off, and 100% had the right sign. So rev-vdW-DF2 missed our pass mark (0.2 eV and 25%, with differences under 50% off and 85% right in sign). Trends between faces are barely tested. No measured case had a halogen, a precursor or a large ligand, or was on Mo or a compound.", "A random 162 steps were searched again on PET-MAD alone, about three times as hard and from another seed. In rev-vdW-DF2 its top was over 0.1 eV lower (about 14% of a typical barrier) in 24, and that much higher in 11. Only 10 of the lower ones were converged saddles that lead to the products, and those were at most 0.5 eV lower.", "As a test of the program alone, VASP made r²SCAN+rVV10 single points on the same structures for 1099 steps of smaller fragments without spin. Its barriers differed from our DFT code's by a mean 0.004 eV (0.6% of their mean size), and by at most 0.03."], "outcome": "Its barrier is unknown, which doesn't show that the step is slow. The search with the potential found no path from these reactants to these products.", "notes": ["BI* has no energy, as it relaxed to B* + I*."], "run_times": ["a search for a fragment's poses with the learned potential PET-MAD (86 atoms): 234 s on 16 vCPUs (Intel Xeon).", "a search for a step's saddles with the learned potential PET-MAD (87 atoms): 751 s on 16 vCPUs (AMD EPYC)."]}